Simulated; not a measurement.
{"formula": "CrFe2AlB4", "space_group": "Pmmm", "property": "Bader charges", "method": {"name": "r²SCAN, with Bader's analysis of the density", "program": "our DFT code", "known_error": "In our tests on over 100 crystals, our DFT code's and VASP's mean charges of an element differed by 0.01 e in the median, and by about 0.3 e at most, in perchlorates, where our DFT code's match a calculation with all the electrons."}, "notes": ["Sites are numbered by element in the order of the structure's list, and are given only where an element's atoms differ by 0.05 e or more.", "A Bader charge is not an oxidation state: in a salt it's usually smaller, and in an alloy it also counts how the atoms share the space.", "Our own script averages the atoms' charges, and gives any maximum of the density on a bond between two like atoms of a non-metal or metalloid to those atoms.", "Electrons between the atoms, as in an electride, count as an atom's unless the density has a maximum there.", "The remaining notes are on the crystal's structure and ground state.", "r²SCAN puts the magnetic metals Cr, Fe and Co too low in energy beside many of their compounds, so one that has been made can seem unstable, most of all where that element is among its competing phases.", "r²SCAN can give a metal moments that are too large, or that the real one lacks, and can choose the wrong order."], "caution": "The crystal's structure or ground state is in some doubt; see the notes after the results.", "structure": {"cell": {"a": 2.895, "b": 2.923, "c": 8.064}, "sites": [["Cr", "1a", 0, 0, 0], ["Fe", "2r", 0, 0.5, 0.3015], ["Al", "1d", 0.5, 0, 0.5], ["B", "2s", 0.5, 0, 0.2215], ["B", "2t", 0.5, 0.5, 0.1079]], "relaxed_in": "r²SCAN", "starting_structure": "a calculated one, made by putting other elements into a structure from the Materials Project or the Crystallography Open Database and relaxing it with the learned potential PET-OMat"}, "values": {"mean_charges_e": {"Cr": 1.1, "Fe": -0.1, "Al": 1.87, "B": -0.69}, "charges_of_unlike_sites_e": {"B1": -0.86, "B2": -0.52}, "mean_basin_volumes_Å3": {"Cr": 7.8, "Fe": 11.6, "Al": 6.1, "B": 7.8}}, "ground_state": {"method": "r²SCAN", "program": "our DFT code", "energy_above_hull_meV_per_atom": 27, "magnetic_order": "antiferromagnetic", "kind_of_order_is_decided_in_this_method": false}, "notes_on_the_results": {"notes": ["The remaining notes are on the crystal's structure and ground state.", "The magnetic order is undecided, since the lowest states are too close to rank with confidence.", "In its magnetic order, a distortion shifts atoms by up to 0.04 Å, which is averaged out in the structure that is given."]}, "run_times": {"this_property": ["Our DFT code, r²SCAN single point with Bader charges (32 atoms, 360 k-points, spin-polarised): 90 s on 16 vCPUs (AMD EPYC)."]}}